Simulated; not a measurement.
{"material": "Pb(001) on YF₃(111) (β-YF₃ structure)", "family": "metal films on oxides and halides", "design": {"metal": "Pb(001)", "substrate": "YF3(111)"}, "interface": "Pb(001) on YF₃(111) (β-YF₃ structure)", "metal_structure": "fcc", "model": "A clean film on a clean face, at 0 K. It is strained to a common cell with at least six of its atoms to a layer, and never to a smaller one or a multiple of that, even where the two lattices match, so it usually meets the face at many different sites. The work of adhesion is the work to part them, or twice the metal's surface energy if that is less. The contact angle follows from it by the Young–Dupré equation.", "method": "r²SCAN+rVV10 with PAW at 450 eV, in the DFT code. The learned potential PET-MAD searched for the face's reconstruction and the film's placing, and DFT relaxed the lowest that it found, with the ceramic's lower half held and the film's outer layers rigid. There is no dipole correction. Each material's crystal and surface energy, and an insulator's band edges, were calculated once beforehand, and aren't among this design's timed runs.", "check_against_measurements": {"summary": "The work of adhesion was compared with published wetting, mostly read at second hand (Harding 1970, Ogino 1973, Li 1992, Gladkikh 2015, and others). Nearly all is of liquid drops, whose works were divided by 0.78, the median ratio of the liquids' measured tensions to the calculated surface energies. On 46 pairs, changes were 0.73 J/m² off, against 0.84 for predicting none, but changes of substrate alone were no better than predicting none, and Fe, Co and Ni on silica came out about 1 J/m² too low. So the least change is supported only for a change of metal. A single contact angle, fitted to all pairs, does better, at 0.60. Pairs that reacted in the laboratory were left out, though some are allowed here, such as Ti on MgO. The angle was not scored, and the height and the barrier are unchecked. Three pairs that were found later, on Y₂O₃ and BaTiO₃, were missed by 0.4 to 0.6 J/m², and leave those figures nearly as they are. Only 16 of the listed crystals were compared, so the rest are unchecked, as are films of Sb, Bi and compounds.", "properties": {"work of adhesion": {"bar": "missed, with an error in a change of 0.73 J/m² where at most 0.45 was allowed, and 73% of signs right where 80% were needed", "least_change_taken_as_resolved": "0.8 J/m²"}}, "failed": {"a work of adhesion's change between two substrates": "an error in a change of 0.68 J/m², against a bar of 0.45 and 0.60 for predicting no change"}}, "known_limit": "The work to part is the strained film's, while the metal's surface energy is the unstrained one. The contact angle, the cap on the work of adhesion and any interface energy therefore mix the two, and may be biased where the strain changes the film's area by over 5%, as it does in this cell. The size of that bias wasn't calculated.", "work_of_adhesion_J_per_m2": 0.31, "work_to_part_J_per_m2": 0.31, "work_to_part_before_sides_relax_J_per_m2": 0.34, "work_to_part_by_PET_MAD_J_per_m2": 0.18, "given_back_as_sides_relax_J_per_m2": {"film": 0.01, "ceramic": 0.02}, "contact_angle_degrees": 109, "metal_surface_energy_J_per_m2": 0.47, "ceramic_surface_energy_mean_of_both_faces_J_per_m2": 0.97, "first_layer_above_highest_ceramic_atom_angstrom": 2.36, "first_layer_to_nearest_ceramic_atom": {"Pb–F": {"least_angstrom": 2.96, "mean_angstrom": 3.21, "film_atoms": 9, "film_atoms_near_the_least": 7, "near_means_within_angstrom": 0.35}, "Pb–Y": {"least_angstrom": 3.65, "mean_angstrom": 4.12, "film_atoms": 9, "film_atoms_near_the_least": 3, "near_means_within_angstrom": 0.35}}, "in_the_top_angstrom_of_a_cell_of_the_bare_face": "4 F", "area_angstrom2": 119.0, "film_principal_strains": [0.0463, 0.0303], "angle_as_laid_between_film_shortest_in_plane_bond_and_face_shortest_repeat_degrees": 44.6, "k_mesh": [3, 2, 1], "electron_barrier_with_HSE06_edges_eV": 4.08, "ceramic_HSE06_gap_on_its_mesh_eV": 10.32, "barrier_range_over_the_middle_atoms_eV": 0.64, "barrier_definition": "The bulk's HSE06 conduction edge, lined up on the electrostatic potential at the slab's middle atoms, less the slab's r²SCAN+rVV10 Fermi level. The range is the span of those atoms' line-ups. That span is between single sites of a thin, relaxed slab, and isn't the mean's error. In 173 test designs the innermost atoms alone moved the mean by at most about 0.25 eV.", "bulk_HSE06_and_r2SCAN_edges_seconds_on_16_CPUs": 31, "crystals": ["YF₃ is indexed in Pnma, with a = 6.364 Å, b = 6.838 Å, c = 4.347 Å, as DFT relaxed it. It started from the Crystallography Open Database's entry 4124705, which PET-MAD relaxed first."], "structure_relaxed_by_PET_MAD": {"cell_angstrom": [[2.452, 7.723, 0.0], [-12.963, 7.723, 0.0], [0.0, 0.0, 30.16]], "elements": ["F", "F", "F", "F", "F", "F", "F", "F", "Y", "Y", "F", "F", "F", "F", "Y", "Y", "Y", "Y", "F", "F", "F", "F", "Y", "Y", "F", "F", "F", "F", "F", "F", "F", "F", "F", "F", "F", "F", "F", "F", "F", "F", "Y", "Y", "F", "F", "F", "F", "Y", "Y", "Y", "Y", "F", "F", "F", "F", "Y", "Y", "F", "F", "F", "F", "F", "F", "F", "F", "F", "F", "F", "F", "F", "F", "F", "F", "Y", "Y", "F", "F", "F", "F", "Y", "Y", "Y", "Y", "F", "F", "F", "F", "Y", "Y", "F", "F", "F", "F", "F", "F", "F", "F", "Pb", "Pb", "Pb", "Pb", "Pb", "Pb", "Pb", "Pb", "Pb", "Pb", "Pb", "Pb", "Pb", "Pb", "Pb", "Pb", "Pb", "Pb", "Pb", "Pb", "Pb", "Pb", "Pb", "Pb", "Pb", "Pb", "Pb", "Pb", "Pb", "Pb", "Pb", "Pb", "Pb", "Pb", "Pb", "Pb"], "positions_angstrom": [[-0.987, 6.795, 5.5], [-8.694, 6.795, 5.5], [-4.202, 9.052, 5.818], [-11.909, 9.052, 5.818], [-0.97, 3.662, 6.091], [-6.226, 11.386, 6.091], [-3.184, 5.338, 6.112], [-8.44, 13.062, 6.112], [-2.946, 7.451, 6.529], [-10.653, 7.451, 6.529], [-5.092, 3.462, 6.693], [-10.348, 11.185, 6.693], [-1.115, 8.984, 6.56], [-8.822, 8.984, 6.56], [0.453, 7.324, 7.004], [-7.254, 7.324, 7.004], [-2.931, 3.373, 7.166], [-8.186, 11.096, 7.166], [-1.232, 1.601, 7.388], [-6.487, 9.324, 7.388], [-5.026, 6.955, 7.369], [-10.282, 14.678, 7.369], [0.62, 2.959, 7.475], [-4.636, 10.682, 7.475], [0.86, 5.274, 7.773], [-6.847, 5.274, 7.773], [-1.487, 6.739, 8.098], [-9.194, 6.739, 8.098], [-3.244, 8.944, 8.188], [-10.951, 8.944, 8.188], [-1.248, 3.982, 8.595], [-6.503, 11.705, 8.595], [-3.598, 4.926, 8.676], [-8.853, 12.649, 8.676], [0.817, 7.484, 9.17], [-6.89, 7.484, 9.17], [-3.288, 2.166, 9.217], [-8.543, 9.89, 9.217], [-5.745, 3.548, 9.325], [-11.0, 11.272, 9.325], [-5.464, 5.787, 9.659], [-10.72, 13.51, 9.659], [0.08, 1.859, 9.786], [-5.176, 9.582, 9.786], [-3.614, 7.111, 9.885], [-11.321, 7.111, 9.885], [-1.919, 5.578, 10.058], [-7.174, 13.301, 10.058], [-2.991, 9.291, 10.377], [-10.7, 9.292, 10.38], [-1.274, 7.757, 10.634], [-8.984, 7.758, 10.634], [0.278, 5.297, 10.674], [-7.429, 5.294, 10.672], [-1.876, 1.416, 10.764], [-7.134, 9.142, 10.763], [-1.595, 3.604, 11.179], [-6.859, 11.329, 11.175], [-4.053, 4.96, 11.296], [-9.316, 12.682, 11.296], [1.935, 7.381, 11.34], [-5.766, 7.386, 11.32], [-1.296, 9.943, 11.82], [-9.009, 9.941, 11.825], [-3.669, 10.864, 11.911], [-11.381, 10.87, 11.915], [-1.635, 5.905, 12.339], [-9.344, 5.902, 12.326], [-3.414, 8.105, 12.417], [-11.123, 8.116, 12.422], [-0.542, 1.864, 12.734], [-5.797, 9.591, 12.72], [-0.274, 4.157, 13.022], [-5.529, 11.881, 13.021], [0.132, 7.866, 13.358], [-7.575, 7.88, 13.311], [1.59, 5.5, 13.124], [-6.118, 5.504, 13.099], [-4.418, 3.775, 13.31], [-9.674, 11.505, 13.308], [2.336, 7.527, 13.488], [-5.376, 7.528, 13.464], [-3.8, 5.898, 13.996], [-9.043, 13.624, 13.982], [-2.277, 3.655, 13.839], [-7.532, 11.382, 13.833], [-1.961, 7.402, 13.995], [-9.643, 7.401, 13.972], [-1.762, 9.544, 14.42], [-9.472, 9.554, 14.434], [-3.941, 11.205, 14.469], [-11.649, 11.183, 14.486], [-0.745, 5.701, 14.726], [-8.443, 5.703, 14.704], [-4.004, 8.159, 15.009], [-11.63, 8.137, 15.026], [-0.522, 9.649, 17.316], [-3.156, 12.275, 17.332], [-5.728, 15.003, 17.39], [-8.338, 17.521, 17.172], [-10.944, 20.018, 17.337], [-0.484, 14.782, 17.505], [-3.283, 17.602, 17.269], [-8.268, 12.24, 17.342], [-11.016, 14.866, 17.402], [-0.445, 7.126, 19.684], [-3.132, 9.742, 19.518], [-5.72, 12.379, 19.541], [-8.362, 14.889, 19.479], [-10.901, 17.424, 19.573], [-0.544, 12.182, 19.596], [-3.141, 14.96, 19.491], [-5.775, 17.499, 19.604], [-8.356, 20.025, 19.586], [-0.53, 9.728, 22.183], [-3.139, 12.302, 22.183], [-5.747, 14.876, 22.183], [-8.355, 17.451, 22.183], [-10.963, 20.025, 22.183], [-0.609, 14.876, 22.183], [-3.217, 17.451, 22.183], [-8.277, 12.302, 22.183], [-10.885, 14.876, 22.183], [-0.491, 7.153, 24.66], [-3.099, 9.728, 24.66], [-5.708, 12.302, 24.66], [-8.316, 14.876, 24.66], [-10.924, 17.451, 24.66], [-0.57, 12.302, 24.66], [-3.178, 14.876, 24.66], [-5.786, 17.451, 24.66], [-8.394, 20.025, 24.66]]}, "structure_relaxed_by_DFT": {"cell_angstrom": [[2.452, 7.723, 0.0], [-12.963, 7.723, 0.0], [0.0, 0.0, 30.16]], "elements": ["F", "F", "F", "F", "F", "F", "F", "F", "Y", "Y", "F", "F", "F", "F", "Y", "Y", "Y", "Y", "F", "F", "F", "F", "Y", "Y", "F", "F", "F", "F", "F", "F", "F", "F", "F", "F", "F", "F", "F", "F", "F", "F", "Y", "Y", "F", "F", "F", "F", "Y", "Y", "Y", "Y", "F", "F", "F", "F", "Y", "Y", "F", "F", "F", "F", "F", "F", "F", "F", "F", "F", "F", "F", "F", "F", "F", "F", "Y", "Y", "F", "F", "F", "F", "Y", "Y", "Y", "Y", "F", "F", "F", "F", "Y", "Y", "F", "F", "F", "F", "F", "F", "F", "F", "Pb", "Pb", "Pb", "Pb", "Pb", "Pb", "Pb", "Pb", "Pb", "Pb", "Pb", "Pb", "Pb", "Pb", "Pb", "Pb", "Pb", "Pb", "Pb", "Pb", "Pb", "Pb", "Pb", "Pb", "Pb", "Pb", "Pb", "Pb", "Pb", "Pb", "Pb", "Pb", "Pb", "Pb", "Pb", "Pb"], "positions_angstrom": [[-0.987, 6.795, 5.5], [-8.694, 6.795, 5.5], [-4.202, 9.052, 5.818], [-11.909, 9.052, 5.818], [-0.97, 3.662, 6.091], [-6.226, 11.386, 6.091], [-3.184, 5.338, 6.112], [-8.44, 13.062, 6.112], [-2.946, 7.451, 6.529], [-10.653, 7.451, 6.529], [-5.092, 3.462, 6.693], [-10.348, 11.185, 6.693], [-1.115, 8.984, 6.56], [-8.822, 8.984, 6.56], [0.453, 7.324, 7.004], [-7.254, 7.324, 7.004], [-2.931, 3.373, 7.166], [-8.186, 11.096, 7.166], [-1.232, 1.601, 7.388], [-6.487, 9.324, 7.388], [-5.026, 6.955, 7.369], [-10.282, 14.678, 7.369], [0.62, 2.959, 7.475], [-4.636, 10.682, 7.475], [0.86, 5.274, 7.773], [-6.847, 5.274, 7.773], [-1.487, 6.739, 8.098], [-9.194, 6.739, 8.098], [-3.244, 8.944, 8.188], [-10.951, 8.944, 8.188], [-1.248, 3.982, 8.595], [-6.503, 11.705, 8.595], [-3.598, 4.926, 8.676], [-8.853, 12.649, 8.676], [0.817, 7.484, 9.17], [-6.89, 7.484, 9.17], [-3.288, 2.166, 9.217], [-8.543, 9.89, 9.217], [-5.745, 3.548, 9.325], [-11.0, 11.272, 9.325], [-5.464, 5.787, 9.659], [-10.72, 13.51, 9.659], [0.08, 1.859, 9.786], [-5.176, 9.582, 9.786], [-3.614, 7.111, 9.885], [-11.321, 7.111, 9.885], [-1.919, 5.578, 10.058], [-7.174, 13.301, 10.058], [-2.996, 9.295, 10.387], [-10.709, 9.293, 10.391], [-1.287, 7.76, 10.601], [-8.997, 7.761, 10.599], [0.274, 5.307, 10.649], [-7.432, 5.307, 10.643], [-1.888, 1.384, 10.831], [-7.147, 9.115, 10.817], [-1.589, 3.591, 11.154], [-6.849, 11.318, 11.144], [-4.06, 4.95, 11.261], [-9.32, 12.672, 11.258], [1.978, 7.382, 11.321], [-5.729, 7.382, 11.301], [-1.314, 9.97, 11.788], [-9.027, 9.971, 11.78], [-3.669, 10.888, 11.881], [-11.385, 10.891, 11.887], [-1.668, 5.903, 12.283], [-9.37, 5.9, 12.277], [-3.422, 8.134, 12.374], [-11.129, 8.136, 12.384], [-0.517, 1.879, 12.726], [-5.78, 9.6, 12.698], [-0.267, 4.181, 12.995], [-5.524, 11.893, 12.997], [0.096, 7.922, 13.066], [-7.609, 7.913, 13.061], [1.596, 5.523, 13.079], [-6.114, 5.518, 13.072], [-4.427, 3.792, 13.307], [-9.682, 11.515, 13.301], [2.326, 7.544, 13.5], [-5.39, 7.545, 13.466], [-3.791, 5.923, 13.931], [-9.04, 13.633, 13.923], [-2.269, 3.689, 13.799], [-7.53, 11.395, 13.772], [-1.956, 7.428, 13.947], [-9.642, 7.412, 13.94], [-1.737, 9.554, 14.352], [-9.443, 9.554, 14.34], [-3.946, 11.197, 14.411], [-11.653, 11.205, 14.432], [-0.666, 5.779, 14.61], [-8.394, 5.733, 14.606], [-3.977, 8.192, 14.934], [-11.586, 8.14, 14.958], [-0.49, 9.648, 17.312], [-3.062, 12.328, 17.33], [-5.655, 15.081, 17.331], [-8.271, 17.552, 17.231], [-10.949, 20.016, 17.326], [-0.46, 14.699, 17.444], [-3.304, 17.596, 17.248], [-8.29, 12.196, 17.299], [-11.066, 14.856, 17.347], [-0.456, 7.128, 19.634], [-3.135, 9.705, 19.433], [-5.69, 12.444, 19.443], [-8.35, 14.865, 19.415], [-10.86, 17.434, 19.516], [-0.532, 12.187, 19.588], [-3.117, 14.967, 19.45], [-5.772, 17.493, 19.57], [-8.364, 20.035, 19.554], [-0.523, 9.727, 22.079], [-3.131, 12.301, 22.079], [-5.739, 14.875, 22.079], [-8.347, 17.45, 22.079], [-10.956, 20.024, 22.079], [-0.601, 14.875, 22.079], [-3.209, 17.45, 22.079], [-8.269, 12.301, 22.079], [-10.877, 14.875, 22.079], [-0.484, 7.152, 24.556], [-3.092, 9.727, 24.556], [-5.7, 12.301, 24.556], [-8.308, 14.875, 24.556], [-10.916, 17.45, 24.556], [-0.562, 12.301, 24.556], [-3.17, 14.875, 24.556], [-5.778, 17.45, 24.556], [-8.387, 20.024, 24.556]]}, "run_times": ["search of a film's placings with PET-MAD (132 atoms): 98 s on 16 vCPUs (AMD EPYC).", "r²SCAN+rVV10 relaxation of a slab, 5 runs (36 to 132 atoms): 60 to 323 s each on 16 vCPUs (AMD EPYC, Intel Xeon).", "r²SCAN+rVV10 levels of a slab (132 atoms): 87 s on 16 vCPUs (AMD EPYC)."]}